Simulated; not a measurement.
{"formula": "Ca2Au4Al5", "space_group": "Fmmm", "property": "electric field gradients and quadrupole couplings", "method": {"name": "r²SCAN", "program": "dft", "known_error": "These runs use's own PAW data, which differ from the ground state's."}, "notes": ["The gradients are for atoms at rest. Vzz is the tensor's principal value of largest size. A coupling is the size of eQVzz/h, for the isotope's tabulated quadrupole moment Q (Stone, IAEA, INDC(NDS)-0833, 2021). A site's number counts its element's sites in the structure's order.", "Spin–orbit coupling is left out, which can move the gradients at and beside Au. In our tests it moved some heavy elements' by next to nothing, and Bi's in Bi₂Se₃ by over half."], "caution": "Some of these results are doubtful; see the notes after them.", "values": {"sites": {"Ca": {"Vzz_1e21_V_per_m2": 2.83, "asymmetry": 0.38, "isotope": "43Ca", "quadrupole_coupling_size_MHz": 2.8, "highest_NQR_line_MHz": 0.59}, "Au": {"Vzz_1e21_V_per_m2": -21.4, "asymmetry": 0.19, "Vzz_axis": "at 34° to its shortest bond (to Al)", "isotope": "197Au", "quadrupole_coupling_size_MHz": 283, "highest_NQR_line_MHz": 142}, "Al1": {"Vzz_1e21_V_per_m2": -1.48, "asymmetry": 0.36, "isotope": "27Al", "quadrupole_coupling_size_MHz": 5.24, "highest_NQR_line_MHz": 1.53}, "Al2": {"Vzz_1e21_V_per_m2": -0.58, "asymmetry": 0.78, "isotope": "27Al", "quadrupole_coupling_size_MHz": 2.07, "highest_NQR_line_MHz": 0.566}, "Al3": {"Vzz_1e21_V_per_m2": 3.02, "asymmetry": 0.62, "isotope": "27Al", "quadrupole_coupling_size_MHz": 10.7, "highest_NQR_line_MHz": 3.02}}}, "structure": {"cell": {"a": 5.487, "b": 9.595, "c": 16.627}, "sites": [["Ca", "8i", 0, 0, 0.3757], ["Au", "16m", 0, 0.1596, 0.131], ["Al", "4a", 0, 0, 0], ["Al", "8e", 0.25, 0.25, 0], ["Al", "8f", 0.25, 0.25, 0.25]], "relaxed_in": "r²SCAN", "starting_structure": "a calculated one from the Alexandria database"}, "ground_state": {"method": "r²SCAN", "program": "dft", "energy_above_hull_meV_per_atom": 79, "magnetic_order": "none"}, "notes_on_the_results": {"notes": ["By Löwdin's projections in the DFT code, Au's d orbitals hold 9.60 electrons, and dxy + dx²−y² − (dxz + dyz)/2 − dz² is +0.08, with z along the axis of Vzz. These counts move charge from anions to cations, so they compare only between sites with like neighbours, and to about 0.03 electron. A positive imbalance makes Vzz more positive, but uneven p orbitals, which aren't counted, often outweigh it.", "The gradient at Au is less sure than the known error says. Those of linear gold(I) were 11 to 38% too small, and those of square-planar gold(III) up to 1.9 mm/s off, most of all where the measured one is near zero.", "At Ca, Al1, Al2 and Al3, a coarser mesh of k-points may change the gradient by up to a quarter, or by 0.04 × 10²¹ V/m² where it is small."]}, "run_times": {"this_property": ["r²SCAN single point with electric field gradients (11 atoms, 1,029 k-points): 1.9 min on 4 vCPUs (Intel Xeon).", "r²SCAN single point with electric field gradients on a coarser k-mesh as a check (11 atoms, 405 k-points): 35 s on 4 vCPUs (Intel Xeon).", "r²SCAN single point (11 atoms, 405 k-points): 42 s on 4 vCPUs (Intel Xeon).", "Together these used 13 vCPU-minutes."]}}